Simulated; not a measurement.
{"formula": "Sr2Cu4GeP3", "space_group": "P-4m2", "property": "relaxed structure and formation energy", "method": {"name": "r²SCAN", "program": "dft", "known_error": "On compounds other than oxides and halides in our tests, it missed measured formation enthalpies by 0.06 eV per atom and volumes by 1.6% on average. Its competing phases and elements may have used any of our builds. Put on one zero, their energies agreed within 0.13 meV per atom in nine of ten, but about one magnetic run in fifty ended in another state."}, "notes": ["A learned potential took the relaxation's first steps, and DFT finished it. No distortion of lower symmetry was looked for, except any that an order of spins or orbitals brings, so the crystal may be unstable against one.", "The hull is built from a list of measured and predicted phases of these elements, in the same method. Most of those were relaxed by a learned potential and then loosely by DFT, which in a few left the potential's cell as it was.", "In our tests the cohesive energies of 22 transition metals missed by 0.4 eV per atom on average, and a compound carries its elements' errors in proportion.", "The states at the Fermi level are averaged over about 0.1 eV.", "A label such as Cu1 counts that element's sites, in the structure's order.", "Our list of phases has no other structure of this formula, so none was compared."], "values": {"formation_energy_eV_per_atom": -0.59, "energy_above_hull_meV_per_atom": 31, "cohesive_energy_eV_per_atom": 3.91, "band_gap_eV": 0.0, "states_at_fermi_level_per_eV_per_atom": 0.33, "unenhanced_sommerfeld_coefficient_mJ_per_K2_per_mol_of_atoms": 0.77, "density_g_per_cm3": 5.78, "volume_Å3_per_atom": 17.08, "magnetic_order": "none", "dimensions_of_bonding": 3, "is_polar": false, "nearest_neighbours_Å": {"Cu–P": 2.37, "Cu–Ge": 2.46, "Sr–P": 3.13}, "neighbours": {"Sr": "6 P (4 at 3.13 and 2 at 3.31 Å), 8 Cu at 3.18 Å and 2 Ge at 3.31 Å [SrP₆ trigonal prism; 1 more P at 3.71 Å]", "Cu1 and Cu2": "4 P at 2.44 Å and 4 Cu at 2.92 Å [CuP₄ tetrahedron, angles 106 to 116°]", "Cu3": "3 P (1 at 2.37 and 2 at 2.46 Å) and 2 Ge at 2.46 Å [CuP₃, flat, with angles of 114 and 123°]", "Ge": "4 Cu at 2.46 Å, 4 P at 2.92 Å and 4 Sr at 3.31 Å", "P1": "4 Cu at 2.46 Å, 4 Ge at 2.92 Å and 4 Sr at 3.31 Å [distorted PCu₄Ge₄Sr₄ cuboctahedron]", "P2": "5 Cu (1 at 2.37 and 4 at 2.44 Å) and 4 Sr at 3.13 Å"}, "lowest_mixture_of_other_formulas": [{"formula": "SrCu3P2", "space_group": "C2/m", "share_of_atoms": 0.6, "formation_energy_eV_per_atom": -0.556, "structure_is_from": "Alexandria"}, {"formula": "SrCuP", "space_group": "P6_3/mmc", "share_of_atoms": 0.3, "formation_energy_eV_per_atom": -0.958, "structure_is_from": "the Materials Project"}, {"formula": "Ge", "share_of_atoms": 0.1}], "energy_above_that_mixture_meV_per_atom": 31}, "structure": {"cell": {"a": 4.132, "c": 10.004}, "sites": [["Sr", "2g", 0, 0.5, 0.2417], ["Cu", "1a", 0, 0, 0], ["Cu", "1b", 0.5, 0.5, 0], ["Cu", "2g", 0, 0.5, 0.6338], ["Ge", "1c", 0.5, 0.5, 0.5], ["P", "1d", 0, 0, 0.5], ["P", "2g", 0, 0.5, 0.8711]], "relaxed_in": "r²SCAN", "before_relaxation": {"source": "a calculated one from the Alexandria database", "space_group": "P-4m2", "cell": {"a": 4.152, "c": 10.093}, "sites": [["Sr", "2g", 0, 0.5, 0.2405], ["Cu", "1a", 0, 0, 0], ["Cu", "1b", 0.5, 0.5, 0], ["Cu", "2g", 0, 0.5, 0.6358], ["Ge", "1c", 0.5, 0.5, 0.5], ["P", "1d", 0, 0, 0.5], ["P", "2g", 0, 0.5, 0.8712]]}}, "notes_on_the_results": {"notes": ["Through its 6 P, Sr shares faces with 2 Sr, edges with 2 Sr, 9 Cu and 2 Ge, and corners with 8 Sr (Sr–P–Sr 128 to 138°), 10 Cu and 4 Ge. Through their 4 P, Cu1 and Cu2 each share edges with 4 Sr and 4 Cu, and corners with 8 Sr and 8 Cu (Cu–P–Cu 116 to 122°). Through its 3 P, Cu3 shares edges with 5 Sr and 2 Ge, and corners with 2 Sr, 10 Cu (Cu–P–Cu 107 to 122°) and 4 Ge. Through its 4 P, Ge shares edges with 4 Sr, 4 Cu and 4 Ge, and corners with 8 Sr, 8 Cu and 4 Ge (Ge–P–Ge 180°).", "The formation energy is relative to fcc Sr (ferromagnetic in r²SCAN, unlike the real metal; the moments lower that metal by about 8 meV per Sr atom), fcc Cu, diamond Ge and black P (measured enthalpies usually start from red P or else from white P, which lies higher).", "No lower state came from starting with parallel spins."]}, "run_times": {"relaxation_and_ground_state": ["The learned potential PET-MAD, first guess at the structure, which DFT may not use (10 atoms): 12 s on 4 vCPUs (Intel Xeon).", "r²SCAN single point, 5 runs (10 atoms): from 9 s (196 k-points, light settings) to 21 s (576 k-points) on 4 vCPUs (AMD EPYC), summing to 78 s.", "r²SCAN relaxation (10 atoms, 256 k-points, 4 steps): 12 s on 16 vCPUs (AMD EPYC).", "r²SCAN single point with band energies (10 atoms, 256 k-points, bands at 144 k-points): 14 s on 16 vCPUs (AMD EPYC).", "Together these used 13 vCPU-minutes."]}}